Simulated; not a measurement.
{"material": "amorphous Al₂Sn₂O₇ on 3C-SiC", "family": "amorphous insulators on silicon, germanium and other cubic channels", "design": {"channel": "3C-SiC", "host": "Sn", "guest": "Al", "share": 0.5, "nitrogen": 0}, "what": "one periodic stack of amorphous Al₂Sn₂O₇ and 3C-SiC(001), with two interfaces", "formula": "Al16Sn16C60O76Si70", "method": "A stack is periodic, with two abrupt interfaces on 3C-SiC(001), and has no native oxide, interlayer, hydrogen or fixed charge. Both of the channel's faces end in Si. The insulator has just enough extra anions to take the electrons of the faces' cut bonds. The insulator was melted and quenched between the faces by the learned potential PET-MAD, with every mass set to 25 u, under restraints that keep the channel whole, its back bonds free of anions, the anions apart and the film unpolarised. Then r²SCAN relaxed it for up to about eight steps at one k-point, with the channel's inner planes held, and lined up the two sides by the potentials at their atoms. The insulator's edges are medians over 6 cells of the glass alone, which PET-MAD quenched and r²SCAN relaxed. They are from PBE0 with 1/ε∞ of exact exchange, in one snapshot of PET-MAD's zero-point and 300 K vibrations. The channel's edges are HSE06's at r²SCAN's lattice, with the valence edge raised as spin–orbit coupling raises r²SCAN's. The code is our DFT code, but for the channel's lattice and spin–orbit shift and the glass's ε∞, which are VASP's.", "check_against_measurements": {"summary": "This method failed its check, against internal photoemission from one group on 12 channels and photoemission from seven groups on silicon. Between channels, a change in the insulator's conduction edge over the channel's valence edge was 0.68 eV off (root mean square), where 0.5 was allowed and predicting no change gives 0.70. A change of insulator was 0.69 eV off for electrons, against 0.64, and 0.87 for holes, against 0.92. Without silica, both were about twice as far off as predicting no change. Against internal photoemission, the conduction edges of insulators other than silica lay 0.5 eV too low on silicon, on average, and 0.5 eV too high on germanium. Barriers for holes were 0.7 eV too high on average, and Al₂O₃'s and HfO₂'s on silicon 0.9 to 2.3 eV too high. Nine of the alloy channels weren't compared, SiGe among them. The channel's gap, which the barrier for electrons subtracts, is unchecked, as are the density, the permittivity and the bonds.", "properties": {}}, "caveats": ["The potential feels no long-range field, and it sets where the ions near the interface end up, and so the interface's dipole. Melting eight pairs again in r²SCAN moved their mean barriers by up to 0.7 eV, and the standard errors leave that out.", "A stack has a gap if r²SCAN gives it over 0.3 eV at its one k-point. The others are averaged in, and the mean is unsound if they are the majority.", "By our own rule, a cell is partly crystallised if its cations' strongest Bragg peak is over half a perfect crystal's. Glassy ones have 0.15 to 0.4 of it, and some lie between.", "The hybrid's gaps of these glasses can miss those of real films by about 2 eV either way. Silica's is 9.9 eV against a measured 8.9 (Afanas'ev and Stesmans, 2000)."], "this_stack": {"electron_barrier_ev": -0.377, "hole_barrier_ev": 2.494, "r2scan_gap_at_one_k_point_ev": 0.82}, "mean_of_all_stacks": {"electron_barrier_ev": -0.317, "hole_barrier_ev": 2.433, "percent_with_a_gap": 70.0}, "partly_crystallised": false, "strongest_bragg_peak_of_the_cations": 0.34, "mean_atom_of_the_channel_faces": {"bonds_to_insulator_anions": 2.1, "bonds_to_insulator_cations": 0.0, "bonds_along_the_face": 0.0, "share_with_under_four_bonds": 0.0}, "largest_force_left_ev_angstrom": 0.068, "quench_ps": 14.4, "structure_from_learned_potential": {"lattice_angstrom": [[8.708, 4.354, 0.0], [-4.354, 8.708, 0.0], [0.0, 0.0, 28.875]], "sites_fractional": [["Si", 0.0107, 0.0073, 0.4473], ["Si", 0.2852, 0.0973, 0.446], ["Si", 0.2152, 0.4065, 0.4478], ["Si", 0.5028, 0.5031, 0.4514], ["Si", 0.3668, 0.8008, 0.4539], ["Si", 0.729, 0.9044, 0.4613], ["Si", 0.5687, 0.1874, 0.4581], ["Si", 0.9285, 0.3175, 0.4533], ["Si", 0.7971, 0.5985, 0.4506], ["Si", 0.0854, 0.6959, 0.4482], ["C", 0.2489, 0.2526, 0.4111], ["C", 0.3416, 0.9467, 0.4121], ["C", 0.4469, 0.656, 0.4168], ["C", 0.5521, 0.3458, 0.4173], ["C", 0.6473, 0.0458, 0.4211], ["C", 0.7488, 0.7554, 0.4175], ["C", 0.8546, 0.4522, 0.4137], ["C", 0.9533, 0.1599, 0.4145], ["C", 0.0466, 0.8508, 0.4121], ["C", 0.1503, 0.5516, 0.4119], ["Si", 0.0998, 0.2029, 0.3751], ["Si", 0.1966, 0.8981, 0.3748], ["Si", 0.3013, 0.6023, 0.3764], ["Si", 0.403, 0.2997, 0.3765], ["Si", 0.4997, 0.9964, 0.3786], ["Si", 0.5984, 0.7047, 0.3788], ["Si", 0.7018, 0.3972, 0.3782], ["Si", 0.7976, 0.1027, 0.3794], ["Si", 0.896, 0.8008, 0.3766], ["Si", 0.0007, 0.5004, 0.3754], ["C", 0.15, 0.05, 0.3393], ["C", 0.45, 0.15, 0.3393], ["C", 0.35, 0.45, 0.3393], ["C", 0.65, 0.55, 0.3393], ["C", 0.55, 0.85, 0.3393], ["C", 0.85, 0.95, 0.3393], ["C", 0.75, 0.25, 0.3393], ["C", 0.05, 0.35, 0.3393], ["C", 0.95, 0.65, 0.3393], ["C", 0.25, 0.75, 0.3393], ["Si", 0.0, 0.0, 0.3016], ["Si", 0.3, 0.1, 0.3016], ["Si", 0.2, 0.4, 0.3016], ["Si", 0.5, 0.5, 0.3016], ["Si", 0.4, 0.8, 0.3016], ["Si", 0.7, 0.9, 0.3016], ["Si", 0.6, 0.2, 0.3016], ["Si", 0.9, 0.3, 0.3016], ["Si", 0.8, 0.6, 0.3016], ["Si", 0.1, 0.7, 0.3016], ["C", 0.25, 0.25, 0.2639], ["C", 0.35, 0.95, 0.2639], ["C", 0.45, 0.65, 0.2639], ["C", 0.55, 0.35, 0.2639], ["C", 0.65, 0.05, 0.2639], ["C", 0.75, 0.75, 0.2639], ["C", 0.85, 0.45, 0.2639], ["C", 0.95, 0.15, 0.2639], ["C", 0.05, 0.85, 0.2639], ["C", 0.15, 0.55, 0.2639], ["Si", 0.1, 0.2, 0.2262], ["Si", 0.2, 0.9, 0.2262], ["Si", 0.3, 0.6, 0.2262], ["Si", 0.4, 0.3, 0.2262], ["Si", 0.5, 1.0, 0.2262], ["Si", 0.6, 0.7, 0.2262], ["Si", 0.7, 0.4, 0.2262], ["Si", 0.8, 0.1, 0.2262], ["Si", 0.9, 0.8, 0.2262], ["Si", 1.0, 0.5, 0.2262], ["C", 0.15, 0.05, 0.1885], ["C", 0.45, 0.15, 0.1885], ["C", 0.35, 0.45, 0.1885], ["C", 0.65, 0.55, 0.1885], ["C", 0.55, 0.85, 0.1885], ["C", 0.85, 0.95, 0.1885], ["C", 0.75, 0.25, 0.1885], ["C", 0.05, 0.35, 0.1885], ["C", 0.95, 0.65, 0.1885], ["C", 0.25, 0.75, 0.1885], ["Si", 0.0, 0.0, 0.1508], ["Si", 0.3, 0.1, 0.1508], ["Si", 0.2, 0.4, 0.1508], ["Si", 0.5, 0.5, 0.1508], ["Si", 0.4, 0.8, 0.1508], ["Si", 0.7, 0.9, 0.1508], ["Si", 0.6, 0.2, 0.1508], ["Si", 0.9, 0.3, 0.1508], ["Si", 0.8, 0.6, 0.1508], ["Si", 0.1, 0.7, 0.1508], ["C", 0.25, 0.25, 0.1131], ["C", 0.35, 0.95, 0.1131], ["C", 0.45, 0.65, 0.1131], ["C", 0.55, 0.35, 0.1131], ["C", 0.65, 0.05, 0.1131], ["C", 0.75, 0.75, 0.1131], ["C", 0.85, 0.45, 0.1131], ["C", 0.95, 0.15, 0.1131], ["C", 0.05, 0.85, 0.1131], ["C", 0.15, 0.55, 0.1131], ["Si", 0.0971, 0.2022, 0.0752], ["Si", 0.2008, 0.9004, 0.0763], ["Si", 0.3015, 0.5996, 0.0723], ["Si", 0.399, 0.3034, 0.0742], ["Si", 0.4995, 0.9989, 0.0773], ["Si", 0.5977, 0.6976, 0.0735], ["Si", 0.7047, 0.3981, 0.0725], ["Si", 0.8029, 0.1013, 0.0754], ["Si", 0.8996, 0.7986, 0.0763], ["Si", 0.9977, 0.4967, 0.0733], ["C", 0.1502, 0.0495, 0.04], ["C", 0.4504, 0.1475, 0.041], ["C", 0.3472, 0.4524, 0.0296], ["C", 0.6514, 0.5481, 0.0313], ["C", 0.5461, 0.8525, 0.0383], ["C", 0.8506, 0.9476, 0.0396], ["C", 0.7575, 0.2463, 0.0356], ["C", 0.0441, 0.3457, 0.0362], ["C", 0.9479, 0.6528, 0.0369], ["C", 0.2525, 0.7545, 0.0366], ["Si", 0.0047, 0.9879, 0.0033], ["Si", 0.299, 0.1061, 0.0039], ["Si", 0.1792, 0.3835, 0.9927], ["Si", 0.5092, 0.4775, 0.9915], ["Si", 0.3941, 0.8263, 0.9981], ["Si", 0.6977, 0.9058, 0.0033], ["Si", 0.6056, 0.1812, 0.0058], ["Si", 0.9131, 0.2711, 0.983], ["Si", 0.7996, 0.6254, 0.9948], ["Si", 0.0995, 0.7082, 0.0015], ["O", 0.051, 0.8489, 0.974], ["O", 0.1637, 0.5793, 0.801], ["Al", 0.2943, 0.4854, 0.7733], ["O", 0.1123, 0.7904, 0.6675], ["O", 0.1858, 0.4671, 0.883], ["O", 0.1396, 0.578, 0.9669], ["Sn", 0.316, 0.1481, 0.7579], ["O", 0.9831, 0.3333, 0.8304], ["Sn", 0.1376, 0.0663, 0.5911], ["O", 0.0786, 0.3642, 0.4773], ["O", 0.0397, 0.0898, 0.6508], ["O", 0.393, 0.7035, 0.8565], ["O", 0.987, 0.9123, 0.5734], ["Sn", 0.0997, 0.7367, 0.5939], ["O", 0.4622, 0.4968, 0.7982], ["O", 0.4786, 0.3794, 0.6957], ["O", 0.6292, 0.561, 0.6343], ["O", 0.8553, 0.5471, 0.9497], ["O", 0.4307, 0.7797, 0.6687], ["O", 0.6734, 0.0464, 0.7118], ["O", 0.9436, 0.6485, 0.4765], ["O", 0.7383, 0.8764, 0.6388], ["O", 0.5372, 0.9357, 0.8926], ["Sn", 0.581, 0.0408, 0.838], ["Al", 0.5728, 0.3532, 0.808], ["O", 0.3621, 0.7391, 0.7618], ["O", 0.2528, 0.3156, 0.7976], ["O", 0.7653, 0.1118, 0.8095], ["O", 0.3425, 0.9714, 0.9742], ["O", 0.5112, 0.2157, 0.767], ["Sn", 0.777, 0.9395, 0.5724], ["O", 0.309, 0.1751, 0.5789], ["O", 0.625, 0.6254, 0.7387], ["Al", 0.0213, 0.51, 0.9212], ["O", 0.6998, 0.4392, 0.8501], ["O", 0.6506, 0.705, 0.8608], ["O", 0.8495, 0.59, 0.6908], ["O", 0.9608, 0.4105, 0.7488], ["O", 0.8784, 0.9705, 0.478], ["Al", 0.7825, 0.9934, 0.759], ["O", 0.8009, 0.3326, 0.6711], ["O", 0.7154, 0.3593, 0.7644], ["O", 0.2844, 0.5319, 0.7139], ["O", 0.4123, 0.1501, 0.4759], ["Sn", 0.0535, 0.3966, 0.5763], ["O", 0.1499, 0.0494, 0.4761], ["Sn", 0.001, 0.2553, 0.692], ["Sn", 0.547, 0.9546, 0.664], ["Sn", 0.6412, 0.3554, 0.91], ["O", 0.3617, 0.4955, 0.6286], ["O", 0.9633, 0.1133, 0.9707], ["O", 0.6509, 0.5496, 0.4768], ["O", 0.5398, 0.5198, 0.936], ["O", 0.8464, 0.6053, 0.794], ["O", 0.5766, 0.3629, 0.5688], ["Al", 0.7926, 0.5227, 0.7436], ["O", 0.0377, 0.2089, 0.555], ["O", 0.9133, 0.6725, 0.6149], ["O", 0.5434, 0.3071, 0.9734], ["O", 0.1531, 0.1324, 0.8668], ["Al", 0.5019, 0.5177, 0.5907], ["O", 0.1001, 0.3899, 0.6445], ["O", 0.8835, 0.8605, 0.7374], ["O", 0.6329, 0.8928, 0.7895], ["O", 0.1375, 0.5698, 0.5569], ["O", 0.5286, 0.9495, 0.5869], ["Al", 0.7889, 0.5989, 0.8524], ["O", 0.3558, 0.4519, 0.4766], ["Al", 0.9988, 0.5067, 0.8064], ["O", 0.1702, 0.9817, 0.7658], ["O", 0.9117, 0.144, 0.7423], ["Al", 0.2223, 0.6368, 0.8572], ["Al", 0.2777, 0.3952, 0.6718], ["O", 0.6937, 0.8561, 0.5149], ["Sn", 0.2586, 0.846, 0.7166], ["O", 0.8321, 0.3178, 0.4966], ["Al", 0.1545, 0.304, 0.8518], ["Sn", 0.4856, 0.5859, 0.6877], ["Sn", 0.6302, 0.2484, 0.7042], ["Al", 0.5131, 0.7588, 0.9005], ["O", 0.1366, 0.7952, 0.8655], ["O", 0.9591, 0.5789, 0.8685], ["O", 0.4334, 0.734, 0.9547], ["Sn", 0.5321, 0.7077, 0.799], ["O", 0.3838, 0.0284, 0.8139], ["O", 0.74, 0.7722, 0.972], ["O", 0.6255, 0.1839, 0.5108], ["O", 0.6486, 0.0449, 0.9755], ["O", 0.4383, 0.8717, 0.497], ["Al", 0.8039, 0.5055, 0.6375], ["Sn", 0.8962, 0.7852, 0.6768], ["O", 0.221, 0.7428, 0.477], ["O", 0.2149, 0.2539, 0.707], ["Sn", 0.5109, 0.1639, 0.5769], ["O", 0.8489, 0.4204, 0.5832], ["O", 0.4649, 0.6574, 0.5579], ["Sn", 0.2042, 0.961, 0.8388], ["O", 0.5369, 0.1561, 0.6465], ["O", 0.2603, 0.2415, 0.9737], ["O", 0.5444, 0.2411, 0.8601], ["O", 0.7426, 0.137, 0.5822], ["Al", 0.872, 0.26, 0.7877], ["O", 0.374, 0.0131, 0.7044], ["Al", 0.7475, 0.2958, 0.549], ["O", 0.0462, 0.3518, 0.9503], ["O", 0.803, 0.2813, 0.9386], ["O", 0.2505, 0.8738, 0.5795], ["Al", 0.4229, 0.8259, 0.5557]]}, "structure_after_r2scan": {"lattice_angstrom": [[8.708, 4.354, 0.0], [-4.354, 8.708, 0.0], [0.0, 0.0, 28.875]], "sites_fractional": [["Si", 0.0115, 0.0062, 0.4482], ["Si", 0.2867, 0.097, 0.447], ["Si", 0.2156, 0.4059, 0.4488], ["Si", 0.5038, 0.5016, 0.4519], ["Si", 0.3683, 0.7982, 0.454], ["Si", 0.731, 0.9008, 0.4614], ["Si", 0.5704, 0.1832, 0.459], ["Si", 0.9303, 0.3152, 0.4536], ["Si", 0.7989, 0.5977, 0.4513], ["Si", 0.0867, 0.6956, 0.4489], ["C", 0.2497, 0.2521, 0.4121], ["C", 0.3427, 0.9461, 0.4132], ["C", 0.4474, 0.6543, 0.4171], ["C", 0.553, 0.3435, 0.4183], ["C", 0.6487, 0.0436, 0.4219], ["C", 0.7504, 0.7537, 0.4178], ["C", 0.8559, 0.4507, 0.4147], ["C", 0.9547, 0.1583, 0.4152], ["C", 0.0472, 0.8504, 0.4129], ["C", 0.1506, 0.5508, 0.4129], ["Si", 0.1006, 0.2029, 0.3754], ["Si", 0.1973, 0.8981, 0.3752], ["Si", 0.3012, 0.6019, 0.3766], ["Si", 0.4033, 0.2991, 0.3769], ["Si", 0.5, 0.9961, 0.3787], ["Si", 0.5989, 0.7039, 0.3788], ["Si", 0.7023, 0.3966, 0.3786], ["Si", 0.7987, 0.1019, 0.3795], ["Si", 0.8972, 0.8008, 0.3767], ["Si", 0.0012, 0.5001, 0.3758], ["C", 0.15, 0.05, 0.3393], ["C", 0.45, 0.15, 0.3393], ["C", 0.35, 0.45, 0.3393], ["C", 0.65, 0.55, 0.3393], ["C", 0.55, 0.85, 0.3393], ["C", 0.85, 0.95, 0.3393], ["C", 0.75, 0.25, 0.3393], ["C", 0.05, 0.35, 0.3393], ["C", 0.95, 0.65, 0.3393], ["C", 0.25, 0.75, 0.3393], ["Si", 0.0, 0.0, 0.3016], ["Si", 0.3, 0.1, 0.3016], ["Si", 0.2, 0.4, 0.3016], ["Si", 0.5, 0.5, 0.3016], ["Si", 0.4, 0.8, 0.3016], ["Si", 0.7, 0.9, 0.3016], ["Si", 0.6, 0.2, 0.3016], ["Si", 0.9, 0.3, 0.3016], ["Si", 0.8, 0.6, 0.3016], ["Si", 0.1, 0.7, 0.3016], ["C", 0.25, 0.25, 0.2639], ["C", 0.35, 0.95, 0.2639], ["C", 0.45, 0.65, 0.2639], ["C", 0.55, 0.35, 0.2639], ["C", 0.65, 0.05, 0.2639], ["C", 0.75, 0.75, 0.2639], ["C", 0.85, 0.45, 0.2639], ["C", 0.95, 0.15, 0.2639], ["C", 0.05, 0.85, 0.2639], ["C", 0.15, 0.55, 0.2639], ["Si", 0.1, 0.2, 0.2262], ["Si", 0.2, 0.9, 0.2262], ["Si", 0.3, 0.6, 0.2262], ["Si", 0.4, 0.3, 0.2262], ["Si", 0.5, 1.0, 0.2262], ["Si", 0.6, 0.7, 0.2262], ["Si", 0.7, 0.4, 0.2262], ["Si", 0.8, 0.1, 0.2262], ["Si", 0.9, 0.8, 0.2262], ["Si", 1.0, 0.5, 0.2262], ["C", 0.15, 0.05, 0.1885], ["C", 0.45, 0.15, 0.1885], ["C", 0.35, 0.45, 0.1885], ["C", 0.65, 0.55, 0.1885], ["C", 0.55, 0.85, 0.1885], ["C", 0.85, 0.95, 0.1885], ["C", 0.75, 0.25, 0.1885], ["C", 0.05, 0.35, 0.1885], ["C", 0.95, 0.65, 0.1885], ["C", 0.25, 0.75, 0.1885], ["Si", 0.0, 0.0, 0.1508], ["Si", 0.3, 0.1, 0.1508], ["Si", 0.2, 0.4, 0.1508], ["Si", 0.5, 0.5, 0.1508], ["Si", 0.4, 0.8, 0.1508], ["Si", 0.7, 0.9, 0.1508], ["Si", 0.6, 0.2, 0.1508], ["Si", 0.9, 0.3, 0.1508], ["Si", 0.8, 0.6, 0.1508], ["Si", 0.1, 0.7, 0.1508], ["C", 0.25, 0.25, 0.1131], ["C", 0.35, 0.95, 0.1131], ["C", 0.45, 0.65, 0.1131], ["C", 0.55, 0.35, 0.1131], ["C", 0.65, 0.05, 0.1131], ["C", 0.75, 0.75, 0.1131], ["C", 0.85, 0.45, 0.1131], ["C", 0.95, 0.15, 0.1131], ["C", 0.05, 0.85, 0.1131], ["C", 0.15, 0.55, 0.1131], ["Si", 0.0987, 0.1992, 0.0764], ["Si", 0.2005, 0.8989, 0.0769], ["Si", 0.2988, 0.5981, 0.0726], ["Si", 0.3998, 0.3026, 0.0734], ["Si", 0.5, 0.9997, 0.0777], ["Si", 0.5996, 0.6988, 0.0743], ["Si", 0.7026, 0.4004, 0.0722], ["Si", 0.8014, 0.1029, 0.0757], ["Si", 0.9, 0.7991, 0.0761], ["Si", 0.9993, 0.4973, 0.0736], ["C", 0.1519, 0.0472, 0.0409], ["C", 0.4505, 0.1457, 0.0406], ["C", 0.3461, 0.453, 0.0279], ["C", 0.6508, 0.5529, 0.0312], ["C", 0.5482, 0.8536, 0.0396], ["C", 0.8494, 0.9497, 0.0402], ["C", 0.7557, 0.2492, 0.0359], ["C", 0.0455, 0.3424, 0.0381], ["C", 0.9509, 0.6534, 0.0364], ["C", 0.2499, 0.7528, 0.0377], ["Si", 0.0032, 0.9936, 0.0052], ["Si", 0.3026, 0.0917, 0.0044], ["Si", 0.1869, 0.3641, 0.9955], ["Si", 0.5026, 0.5151, 0.9886], ["Si", 0.3972, 0.8144, 0.0028], ["Si", 0.6972, 0.9091, 0.0039], ["Si", 0.6025, 0.1868, 0.0053], ["Si", 0.913, 0.2756, 0.9882], ["Si", 0.8005, 0.6289, 0.996], ["Si", 0.0993, 0.7161, 0.9995], ["O", 0.0478, 0.8594, 0.9752], ["O", 0.185, 0.5467, 0.8016], ["Al", 0.3138, 0.4486, 0.7749], ["O", 0.1332, 0.7647, 0.6697], ["O", 0.2218, 0.4313, 0.8818], ["O", 0.1408, 0.6128, 0.9581], ["Sn", 0.3364, 0.1172, 0.7586], ["O", 0.0043, 0.2998, 0.8305], ["Sn", 0.154, 0.0455, 0.5923], ["O", 0.0803, 0.3622, 0.4795], ["O", 0.0567, 0.0641, 0.6524], ["O", 0.4158, 0.6662, 0.8604], ["O", 0.0047, 0.8919, 0.5741], ["Sn", 0.1184, 0.7166, 0.5947], ["O", 0.4809, 0.4632, 0.7996], ["O", 0.4991, 0.3509, 0.6957], ["O", 0.648, 0.5406, 0.6355], ["O", 0.8554, 0.5572, 0.9494], ["O", 0.4543, 0.7521, 0.6728], ["O", 0.6869, 0.0146, 0.7135], ["O", 0.9453, 0.6479, 0.4781], ["O", 0.7585, 0.8568, 0.6377], ["O", 0.5567, 0.8886, 0.898], ["Sn", 0.6, 0.0016, 0.8442], ["Al", 0.5924, 0.3188, 0.809], ["O", 0.3779, 0.7202, 0.7671], ["O", 0.2713, 0.28, 0.7985], ["O", 0.7821, 0.0776, 0.8123], ["O", 0.3484, 0.9538, 0.9752], ["O", 0.529, 0.188, 0.767], ["Sn", 0.7965, 0.922, 0.5706], ["O", 0.3246, 0.1579, 0.5854], ["O", 0.6443, 0.5926, 0.7408], ["Al", 0.0201, 0.516, 0.9264], ["O", 0.7154, 0.4074, 0.8508], ["O", 0.6746, 0.6733, 0.8604], ["O", 0.869, 0.5663, 0.6917], ["O", 0.9835, 0.3798, 0.7484], ["O", 0.88, 0.9687, 0.4801], ["Al", 0.7941, 0.9614, 0.761], ["O", 0.8172, 0.3112, 0.6741], ["O", 0.737, 0.3262, 0.7662], ["O", 0.3074, 0.5049, 0.7163], ["O", 0.4138, 0.1466, 0.4781], ["Sn", 0.0698, 0.3758, 0.5761], ["O", 0.1512, 0.0479, 0.4771], ["Sn", 0.0205, 0.2293, 0.6941], ["Sn", 0.5652, 0.9289, 0.6631], ["Sn", 0.6459, 0.3383, 0.9114], ["O", 0.3801, 0.4745, 0.6306], ["O", 0.9642, 0.1211, 0.9734], ["O", 0.6526, 0.5479, 0.4774], ["O", 0.5614, 0.5219, 0.9317], ["O", 0.8689, 0.5688, 0.7942], ["O", 0.5924, 0.3434, 0.5726], ["Al", 0.8149, 0.4885, 0.7434], ["O", 0.0544, 0.1873, 0.5566], ["O", 0.9348, 0.6506, 0.6161], ["O", 0.5422, 0.3087, 0.971], ["O", 0.1728, 0.0997, 0.8687], ["Al", 0.5184, 0.4995, 0.5921], ["O", 0.1175, 0.3648, 0.6451], ["O", 0.8968, 0.8298, 0.7388], ["O", 0.6497, 0.8619, 0.7927], ["O", 0.1565, 0.549, 0.5591], ["O", 0.5389, 0.9296, 0.5885], ["Al", 0.8096, 0.5642, 0.8519], ["O", 0.3569, 0.4512, 0.4776], ["Al", 0.0218, 0.4725, 0.8066], ["O", 0.1926, 0.9541, 0.7671], ["O", 0.9267, 0.1134, 0.7433], ["Al", 0.2443, 0.6008, 0.8588], ["Al", 0.2946, 0.3708, 0.6725], ["O", 0.6999, 0.8443, 0.5155], ["Sn", 0.2814, 0.8167, 0.7178], ["O", 0.8365, 0.3084, 0.4978], ["Al", 0.1758, 0.273, 0.8541], ["Sn", 0.5069, 0.556, 0.6892], ["Sn", 0.6489, 0.2187, 0.7053], ["Al", 0.5403, 0.7052, 0.9051], ["O", 0.1588, 0.7625, 0.8648], ["O", 0.9798, 0.545, 0.8686], ["O", 0.4467, 0.6904, 0.9673], ["Sn", 0.5499, 0.6748, 0.8012], ["O", 0.4062, 0.0004, 0.8172], ["O", 0.737, 0.774, 0.973], ["O", 0.6302, 0.1705, 0.5122], ["O", 0.6496, 0.0486, 0.976], ["O", 0.4451, 0.8596, 0.4981], ["Al", 0.821, 0.4809, 0.6389], ["Sn", 0.9147, 0.7622, 0.6772], ["O", 0.2219, 0.7423, 0.4784], ["O", 0.2344, 0.2292, 0.7081], ["Sn", 0.5252, 0.1435, 0.5775], ["O", 0.866, 0.3971, 0.5853], ["O", 0.48, 0.6405, 0.5606], ["Sn", 0.2254, 0.9298, 0.8397], ["O", 0.5594, 0.1304, 0.647], ["O", 0.2621, 0.2255, 0.9742], ["O", 0.5648, 0.2072, 0.8623], ["O", 0.7593, 0.1172, 0.5819], ["Al", 0.889, 0.2243, 0.7901], ["O", 0.391, 0.9863, 0.7039], ["Al", 0.7588, 0.2779, 0.5498], ["O", 0.0592, 0.3623, 0.9544], ["O", 0.8171, 0.2979, 0.9411], ["O", 0.2677, 0.8546, 0.5824], ["Al", 0.4389, 0.8077, 0.5555]]}, "definitions": "The barrier for holes is the channel's valence edge less the insulator's, and that for electrons is the insulator's conduction edge less the channel's. By our own rule, the glass's valence edge passes over one filled level for every 20 anions, which in oxides usually puts it 0.2 to 0.7 eV under the highest, and with nitrogen can put it further. Its conduction edge passes over up to as many empty levels that are spread over fewer than ten atoms.", "run_times": ["r²SCAN and HSE06 on the channel's crystal in our DFT code (8 atoms): 9 s on 16 vCPUs (AMD EPYC).", "melt, quench and vibrations of the glass with PET-MAD, 6 runs (121 atoms): 2,527 to 3,013 s each on 4 vCPUs (AMD EPYC).", "r²SCAN relaxation of the glass in our DFT code, 6 runs (121 atoms): 102 to 208 s each on 16 vCPUs (AMD EPYC, Intel Xeon).", "levels of the glass in our DFT code, once with HSE06 and twice with dielectric-dependent PBE0, 6 runs (121 atoms): 276 to 430 s each on 16 vCPUs (AMD EPYC, Intel Xeon).", "melt and quench of the insulator on the channel with PET-MAD, 10 runs (238 atoms): 495 to 1,336 s each on 16 vCPUs (AMD EPYC, Intel Xeon).", "r²SCAN relaxation of the stack in our DFT code, 10 runs (238 atoms): 74 to 360 s each on 16 vCPUs (AMD EPYC, Intel Xeon)."]}